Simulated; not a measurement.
{"formula": "CaMgSi2O6", "space_group": "C2/c", "property": "point defect", "of": {"defect": "Mn on Mg's site"}, "method": {"name": "HSE06 supercell at one k-point, with the atoms held where r²SCAN left them after a search in PBEsol, and corrected for its size", "program": "VASP 6.6.1, with our DFT code for the band gap and the permittivities, and pydefect 0.10.1 for the correction", "known_error": "Twelve levels of V to Ni in five semiconductors, none an oxide or halide, lay 0.2 eV too near the valence band on average and up to 0.75."}, "notes": ["Charges from +3 to −1 were calculated, in a supercell of 60 atoms whose images lie 9.6 Å apart. There, at one mean-value k-point, away from Γ, VASP relaxed 30 defect structures with PBEsol, and then, with r²SCAN, the best at each charge that the defect held. A relaxation stops, often at its first step in the second functional, once it is predicted to gain under 4 meV more in the first or 8 meV in the second, and that gain is counted. One that runs out of steps may have up to 50 meV left. The size correction (after Kumagai and Oba) uses a static permittivity of 6.0 to 7.0 by axis.", "VASP then ran HSE06 on five of the defect's structures and on the perfect cell, with the atoms held. Those are the states that were stable in r²SCAN or might become so, with any other spin that lay lowest in PBEsol but that neither of the two could hold, and the hybrid hasn't tested any other charge. The valence-band top is the perfect cell's highest level, moved by r²SCAN's step from its k-point to the true top, and the gap of 6.5 eV is HSE06's by our DFT code.", "Where Mn has a partly filled d or f shell, its levels are less sure, since its structures and spins come from semilocal functionals, and a hybrid too can misplace such a shell.", "Only the nearest neighbours are listed, so longer bonds may be left out.", "The remaining notes are on the crystal's structure and ground state.", "The gap in r²SCAN is typically 20 to 30% too narrow, by our tests."], "caution": "Some of these results are doubtful; see the notes after them.", "structure": {"cell": {"a": 10.012, "b": 9.699, "c": 5.505, "beta": 110.84}, "sites": [["Ca", "4e", 0, 0.107, 0.25], ["Mg", "4e", 0, 0.7601, 0.25], ["Si", "8f", 0.1996, 0.417, 0.1987], ["O", "8f", 0.1143, 0.2751, 0.1114], ["O", "8f", 0.1272, 0.096, 0.6861], ["O", "8f", 0.1547, 0.4882, 0.4315]], "relaxed_in": "r²SCAN", "starting_structure": "a calculated one from the Materials Project"}, "values": {"host_band_gap_eV": 6.5, "stable_charges": [1, 0], "transition_levels": [{"charges": "+1/0", "above_valence_band_eV": 2.17, "below_conduction_band_eV": 4.33}]}, "ground_state": {"method": "r²SCAN", "program": "our DFT code", "energy_above_hull_meV_per_atom": 80, "magnetic_order": "none"}, "notes_on_the_results": {"notes": ["As the Fermi level rises through the gap, the defect's charge goes from +1 to 0. (+1/0) lies 2.17 eV above the valence-band top and 4.33 eV below the conduction-band bottom. No negative state was found to be stable in the gap.", "Counting from the valence-band top, the study from r²SCAN's energies, in the same gap, has (+2/+1) at 0.62 eV; (+1/0) at 2.53 eV.", "At a charge of +1, with four unpaired electrons and 98% of the atoms' spin on one Mn, it has 4 O at 1.87 to 2.00 Å, where Mg had 4 O at 1.94 to 2.00 Å. At a charge of 0, with five unpaired electrons and 97% of the atoms' spin on one Mn, it has 4 O at 1.98 to 2.12 Å, where Mg had 4 O at 1.94 to 2.00 Å.", "In HSE06 some of the charge is in a band at a charge of +3, so that state is left out.", "HSE06 often makes so wide a gap too narrow, by a few tenths of an eV or, in the widest, by over 2 eV, so levels may lie further from one edge or both than is given, and one just inside the true gap may be missed.", "The remaining notes are on the crystal's structure and ground state.", "The crystal lies 80 meV per atom above another structure of this formula, a measured one (COD 1000007) in space group C2/c too but with its atoms arranged differently."]}, "run_times": {"this_property": ["Our DFT code, r²SCAN single point (20 atoms, 36 k-points): 12 s on 4 vCPUs (AMD EPYC).", "Our DFT code, HSE06 single point with band energies (20 atoms, 24 k-points, bands at 1 k-point): 49 s on 16 vCPUs (AMD EPYC).", "Our DFT code, r²SCAN single point with band energies (20 atoms, 75 k-points, bands at 4 k-points): 17 s on 4 vCPUs (AMD EPYC).", "Our DFT code, r²SCAN DFPT Γ-point phonons, permittivity and Born charges with their ground state (20 atoms, 36 k-points, further k-points of its own for the field's response): 26 s on 16 vCPUs (AMD EPYC).", "pydefect, finite-size charge corrections, 34 runs: 2 to 4 s each on 4 vCPUs (AMD EPYC), summing to 82 s.", "Its runs, timed or not, include those on the perfect crystal, and the semilocal search for the defect's structures."]}}